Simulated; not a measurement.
{"formula": "BaMg2PtIn", "space_group": "I4mm", "property": "orbital make-up of the electronic states", "method": {"name": "r²SCAN, with Löwdin's projections of the states", "program": "our DFT code", "known_error": "In our tests on 61 crystals, our DFT code and VASP agreed within 0.05 eV on a centre and 1 point on a share nine times in ten, but another choice of orbitals often changes a share by 10 to 60% of itself, and typically moves a centre by 0.1 eV, or by 0.3 for an early metal's d and 0.7 for a metal's p."}, "notes": ["Our DFT code projects the states on free atoms' orbitals, made orthogonal by Löwdin's method, and our own script averages over energy, so counts and shares are approximate.", "A shell's centre is the mean energy of the middle 80% of its filled states, over all its element's atoms, and its marks are the means around their 10% and 90% points. Its count includes its share of the bonds, so a formally empty shell has one too.", "Energies are from the Fermi level, and states are counted down to −12 eV, or −17 for Ba 5p, In 5s and In 5p. A shell may have gaps between its marks, so its centre is a mean and needn't be a level. Weight in a distant band can pull a mark far out, and the centre too.", "Densities of states are of both spins, and are converged to about 5%, except beside narrow peaks and in dips. Those at the Fermi level are averaged over about 0.1 eV, so beside a steep edge they take in its tail.", "The rest of the states lies in shells that aren't named, such as most elements' outer s, or in no orbital, as between the atoms. Most metals' empty p shells aren't projected on, so their neighbours' counts and shares take in part of that weight.", "The empty d shell of Ba is projected on for the shares, and not for the counts.", "The d shell of Ba is wide enough to take in part of the neighbours' states, so its weight at the Fermi level can be too high.", "These states are calculated without spin–orbit coupling, which would split Ba 5p, In 5p and Pt 5d."], "structure": {"cell": {"a": 4.567, "c": 12.575}, "sites": [["Ba", "2a", 0, 0, 0], ["Mg", "4b", 0, 0.5, 0.2284], ["Pt", "2a", 0, 0, 0.6083], ["In", "2a", 0, 0, 0.3852]], "relaxed_in": "r²SCAN", "starting_structure": "a calculated one from the Open Quantum Materials Database"}, "values": {"filled_shells": {"Ba 5p": {"electrons_per_atom": 6.0, "centre_eV": -13.67, "lower_mark_eV": -13.8, "upper_mark_eV": -13.4}, "Pt 5d": {"electrons_per_atom": 9.5, "centre_eV": -2.96, "lower_mark_eV": -3.5, "upper_mark_eV": -2.3}, "In 5s": {"electrons_per_atom": 1.7, "centre_eV": -5.47, "lower_mark_eV": -6.8, "upper_mark_eV": -1.9}, "In 5p": {"electrons_per_atom": 3.0, "centre_eV": -1.77, "lower_mark_eV": -5.0, "upper_mark_eV": -0.2}}, "states_at_the_fermi_level_per_eV_per_atom": 0.68, "mean_states_per_eV_per_atom_in_ranges_from_the_fermi_level": {"−1.5 to 0 eV": 0.45, "−0.3 to 0 eV": 0.58, "0 to 0.3 eV": 0.65, "0 to 1.5 eV": 0.52}, "shares_at_the_fermi_level_percent": {"In 5p": 37, "Ba 5d": 25, "Pt 5d": 6, "In 5s": 2, "the rest": 30}, "states_at_the_fermi_level_per_eV_per_atom_of_its_element": {"Ba 5d": 0.86, "Pt 5d": 0.2, "In 5s": 0.055, "In 5p": 1.26}}, "ground_state": {"method": "r²SCAN", "program": "our DFT code", "energy_above_hull_meV_per_atom": 113, "magnetic_order": "none"}, "notes_on_the_results": {"notes": ["Within 1.5 eV of the Fermi level the density of states, per eV and atom and averaged over about 0.1 eV, is highest (0.72) at +0.45 eV. It stays above half of that from −1.38 to +1.33 eV. Within 1.5 eV of the Fermi level it is lowest (0.32) at the lower end of that range."]}, "run_times": {"this_property": ["Our DFT code, r²SCAN single point with density of states, 2 runs (5 atoms, 8×8×8 k-mesh, 15×15×15 k-mesh for the density of states): 36 to 60 s each on 4 vCPUs (AMD EPYC).", "Of these, the runs added for the analysis of the shells (methods run: r²SCAN) used 4.0 vCPU-minutes.", "Of these, the runs added for the analysis of the Fermi level (methods run: r²SCAN) used 2.4 vCPU-minutes.", "A calculation may also rest on runs that weren't added for it."]}}